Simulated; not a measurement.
{"formula": "Hf2Zr3NbN6", "space_group": "C2/m", "property": "orbital make-up of the electronic states", "method": {"name": "r²SCAN, with Löwdin's projections of the states", "program": "our DFT code", "known_error": "In our tests on 61 crystals, our DFT code and VASP agreed within 0.05 eV on a centre and 1 point on a share nine times in ten, but another choice of orbitals often changes a share by 10 to 60% of itself, and typically moves a centre by 0.1 eV, or by 0.3 for an early metal's d and 0.7 for a metal's p."}, "notes": ["Our DFT code projects the states on free atoms' orbitals, made orthogonal by Löwdin's method, and our own script averages over energy, so counts and shares are approximate.", "A shell's centre is the mean energy of the middle 80% of its filled states, over all its element's atoms, and its marks are the means around their 10% and 90% points. Its count includes its share of the bonds, so a formally empty shell has one too.", "What a shell has below the lowest energy that is counted, as in the 2s bands of N, O and F, is left out, so its count can be short.", "Energies are from the Fermi level, and states are counted down to −12 eV. A shell may have gaps between its marks, so its centre is a mean and needn't be a level. Weight in a distant band can pull a mark far out, and the centre too.", "Densities of states are of both spins, and are converged to about 5%, except beside narrow peaks and in dips. Those at the Fermi level are averaged over about 0.1 eV, so beside a steep edge they take in its tail.", "The rest of the states lies in shells that aren't named, such as most elements' outer s, or in no orbital, as between the atoms. Most metals' empty p shells aren't projected on, so their neighbours' counts and shares take in part of that weight.", "These states are calculated without spin–orbit coupling, which would split Hf 5d."], "structure": {"cell": {"a": 5.57, "b": 9.637, "c": 5.537, "beta": 109.21}, "sites": [["Hf", "4g", 0, 0.1661, 0], ["Zr", "2c", 0, 0, 0.5], ["Zr", "4h", 0, 0.3393, 0.5], ["Nb", "2b", 0, 0.5, 0], ["N", "4i", 0.2381, 0, 0.2425], ["N", "8j", 0.2468, 0.1719, 0.7538]], "relaxed_in": "r²SCAN", "starting_structure": "a calculated one from the Alexandria database"}, "values": {"filled_shells": {"Hf 5d": {"electrons_per_atom": 2.3, "centre_eV": -5.06, "lower_mark_eV": -7.3, "upper_mark_eV": -0.9}, "Zr 4d": {"electrons_per_atom": 2.5, "centre_eV": -4.47, "lower_mark_eV": -7.1, "upper_mark_eV": -0.6}, "Nb 4d": {"electrons_per_atom": 3.7, "centre_eV": -3.41, "lower_mark_eV": -6.8, "upper_mark_eV": -0.4}, "N 2p": {"electrons_per_atom": 4.1, "centre_eV": -5.64, "lower_mark_eV": -7.2, "upper_mark_eV": -3.7}}, "states_at_the_fermi_level_per_eV_per_atom": 0.31, "mean_states_per_eV_per_atom_in_ranges_from_the_fermi_level": {"−1.5 to 0 eV": 0.26, "−0.3 to 0 eV": 0.28, "0 to 0.3 eV": 0.34, "0 to 1.5 eV": 0.38}, "shares_at_the_fermi_level_percent": {"Zr 4d": 44, "Nb 4d": 18, "N 2p": 17, "Hf 5d": 17, "the rest": 4}, "states_at_the_fermi_level_per_eV_per_atom_of_its_element": {"Hf 5d": 0.31, "Zr 4d": 0.55, "Nb 4d": 0.67, "N 2p": 0.11}}, "ground_state": {"method": "r²SCAN", "program": "our DFT code", "energy_above_hull_meV_per_atom": 60, "magnetic_order": "none"}, "notes_on_the_results": {"notes": ["Within 1.5 eV of the Fermi level the density of states, per eV and atom and averaged over about 0.1 eV, is highest (0.44) at the upper end of that range. Within 1.5 eV of the Fermi level it is lowest (0.20) at the lower end of that range."]}, "run_times": {"this_property": ["Our DFT code, r²SCAN single point with density of states (12 atoms, 448 k-points, 2,548-point k-mesh for the density of states): 51 s on 16 vCPUs (AMD EPYC)."]}}